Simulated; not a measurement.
{"formula": "KLiNpSe3", "space_group": "P2_1/m", "property": "refractive index and optical absorption", "method": {"name": "r²SCAN+rVV10 by independent particles, moved to HSE06's gap, without excitons, local fields, phonons or spin–orbit coupling", "program": "dft", "known_error": "We have no test on magnets, and in our tests on 54 other crystals with direct gaps over 1.2 eV, it missed the refractive index measured below the gap by 3% on average."}, "notes": ["Spin–orbit coupling, which is left out, splits a partly filled f shell, and may change the gap and this spectrum markedly.", "The onsets share the error of HSE06's gap. We have no test on such magnets, and in our tests on four magnetic dioxides of actinides HSE06 missed the measured gap by 0.3 eV on average.", "Coordinates of k are in the reciprocal axes of the conventional cell.", "The remaining notes are on the crystal's structure and ground state.", "A partly filled 5f shell has several states in r²SCAN, and a calculation can end in one that is up to 0.1 eV per atom above the lowest, with another gap and another ranking of the magnetic orders.", "The ground state's moments on neptunium are the spins alone, without the orbital moments that spin–orbit coupling brings. The real moments on neptunium, and their order, may be quite different, or they may vanish.", "r²SCAN puts the filled 5f levels of neptunium too high and the empty ones too low, so the real gap may be much wider than r²SCAN's.", "With spin–orbit coupling a gap in r²SCAN+rVV10 is usually too narrow, so it needn't be nearer the real one than the gap without.", "r²SCAN+rVV10 can choose the wrong magnetic order, or give one to a crystal that really has none."], "caution": "Some of these results are doubtful; see the notes after them.", "values": {"refractive_index_at_long_wavelengths": 2.27, "electronic_permittivity": 5.15, "refractive_index_at_589_nm": 2.46, "refractive_index_at_589_nm_by_polarisation": {"at 30° from a": 2.24, "at 45° from c": 2.55, "along b": 2.57}, "birefringence_at_long_wavelengths": 0.215, "birefringence_at_589_nm": 0.327, "abbe_number": null, "onset_of_direct_absorption_at_1_per_μm_eV": 2.49, "onset_above_band_gap_eV": 0.32, "onset_of_direct_absorption_at_10_per_μm_eV": 2.65, "direct_absorption_at_589_nm_per_μm": 0, "efficiency_of_an_ideal_solar_cell_0.5_μm_thick_by_direct_absorption_percent": 12.9}, "structure": {"cell": {"a": 8.877, "b": 4.228, "c": 9.296, "beta": 105.19}, "sites": [["K", "2e", 0.2033, 0.25, 0.2518], ["Li", "2e", 0.0794, 0.25, 0.591], ["Np", "2e", 0.6797, 0.25, 0.157], ["Se", "2e", 0.1181, 0.25, 0.8703], ["Se", "2e", 0.5406, 0.25, 0.8406], ["Se", "2e", 0.7886, 0.25, 0.4617]], "relaxed_in": "r²SCAN+rVV10", "starting_structure": "a calculated one from the Alexandria database"}, "ground_state": {"method": "r²SCAN+rVV10", "program": "dft", "energy_above_hull_meV_per_atom": 25, "magnetic_order": "antiferromagnetic"}, "notes_on_the_results": {"notes": ["Every transition is moved up by 1.17 eV, which makes the least direct gap 2.27 eV, as in HSE06. The band gap in HSE06 is 2.17 eV, and without phonons nothing is absorbed between the two.", "The transition across r²SCAN+rVV10's least direct gap, at the zone-boundary point k = (0.5, 0.5, 0), is forbidden or nearly so: its Kane energy 2|p|²/m is under 0.01 eV. No transition at that point up to 3.0 eV higher has a mean Kane energy of 1 eV.", "Some polarisation reaches 1 per μm at 2.34 eV, and at 2.59 eV all of them do, a spread of 0.25 eV. The first polarisation lies at 52° from a and the last at 18° from c, 71° apart. In between, the strongest absorption falls back to 1.2 per μm, at 2.44 eV.", "Up to 9 eV, the mean ε₂, smoothed by 0.1 eV, has peaks of 5.2 at 5.6 eV and 6.3 at 8.7 eV.", "The mean index rises by 0.3507 from 656 to 486 nm, for an Abbe number of 4.2, which doesn't count, since the crystal absorbs at or near those wavelengths.", "Sunlight (AM1.5G) offers 11.1 mA/cm² above the band gap of 2.17 eV, of which a film 500 nm thick on a mirror, with no reflection at its front, absorbs 7.5 by direct transitions. With only the radiative loss of a perfect absorber with that gap, a film's efficiency would be 12.9%. That is as uncertain as the absorption near the edge.", "The shift exceeds the gap that it corrects, so the strength of the absorption near the edge is uncertain. Where that absorption is strong, the index is uncertain too, even at long wavelengths. In a magnet one shift for all transitions is crude, and those within an ion's own shell, which colour many such crystals, are missing. With Np, spin–orbit coupling could lower the edge by anything from almost nothing to about 1.2 eV, and no value from this spectrum is corrected for that. If p, d or f levels of Np form a band edge, spin–orbit coupling mixes them, which can brighten a weak or forbidden transition, though not one that parity forbids, and can shrink the spread between polarisations. r²SCAN+rVV10 misplaces the f levels of Np, so the transitions from or to them are unreliable.", "The remaining notes are on the crystal's structure and ground state.", "The crystal lies 25 meV per atom above another structure of this formula, one from OQMD in space group Cmcm."]}, "run_times": {"this_property": ["HSE06 single point with band energies, with its SCF unconverged (12 atoms, 30 k-points, bands at 9 k-points, spin-polarised): 61 s on 16 vCPUs (AMD EPYC).", "HSE06 single point with band energies, 2 runs (12 atoms, 30 k-points, bands at 9 k-points, spin-polarised): 6.0 to 6.2 min each on 16 vCPUs (AMD EPYC).", "PBEsol+U single point, 2 runs (12 atoms, 12 k-points, spin-polarised): 13 to 75 s each on 4 vCPUs (AMD EPYC).", "PBEsol+U search for the lowest filling of the orbitals (12 atoms, 12 k-points, spin-polarised, light settings): 60 s on 4 vCPUs (AMD EPYC).", "r²SCAN+rVV10 single point with independent-particle optics, 2 runs (12 atoms, 120 k-points, spin-polarised): 3.9 min (1 k-point for the optics, 43 empty bands) and 20 min (85 empty bands, k·p interpolation between the k-points) on 16 vCPUs (AMD EPYC).", "Together these used 10 vCPU-hours."]}}